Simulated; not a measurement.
{"formula": "IrSn2", "space_group": "Fm-3m", "property": "relaxed structure and ground state", "method": {"name": "vdW-DF-cx", "program": "VASP 6.6.1", "in_general": "The crystal is relaxed with density functional theory in VASP, a plane-wave PAW code, using vdW-DF-cx, a nonlocal van der Waals functional, with spin. DFT starts from a learned potential's guess (PET-MAD or PET-OMat) where that lies near the starting structure, and from the starting structure too where the guess goes far. A few collinear magnetic orders are tried wherever a moment survives, and the relaxation keeps the starting symmetry unless such an order lowers it. All this is at 0 K, for perfectly ordered crystals, without zero-point energy, spin–orbit coupling or a Hubbard U. VASP gives the energies, forces and stresses, and our own optimiser moves the atoms and the cell, with the stress corrected for the finite cutoff."}, "structure": {"cell": {"a": 6.36}, "sites": [["Ir", "4a", 0, 0, 0], ["Sn", "8c", 0.25, 0.25, 0.25]], "relaxed_in": "vdW-DF-cx", "starting_structure": "a measured one from the Crystallography Open Database", "before_relaxation": {"space_group": "Fm-3m", "cell": {"a": 6.338}, "sites": [["Ir", "4a", 0, 0, 0], ["Sn", "8c", 0.25, 0.25, 0.25]]}}, "values": {"volume_Å3_per_atom": 21.44, "density_g_per_cm3": 11.09, "formation_energy_eV_per_atom": -0.256, "band_gap_eV": 0.0, "magnetic_order": "none"}, "measured": ["Measured at an unlisted temperature: a = 6.338 Å (Wyckoff, Crystal Structures, volume 1, 1963; COD 9009019). The relaxed volume is 1.0% larger."], "notes_on_the_results": {"notes": ["Relaxed IrSn₂: space group Fm-3m, 3 atoms in the primitive cell, 21.44 Å³ per atom, 11.09 g/cm³", "Neighbours: Ir has 8 Sn at 2.75 Å [cube]. Sn has 4 Ir at 2.75 Å and 6 Sn at 3.18 Å.", "Formation energy: −0.256 eV per atom, from fcc Ir (space group Fm-3m) and white Sn (space group I4_1/amd; vdW-DF-cx puts this form 56 meV per atom lower than grey Sn).", "Magnetism: no moments. No lower state came from starting with parallel spins.", "Band gap (vdW-DF-cx): none, so it is a metal. The density of states at the Fermi level, averaged over about 0.1 eV, is 0.48 per eV per atom."]}, "run_times": {"this_calculation": ["VASP, vdW-DF-cx single point, 3 runs (3 atoms, light settings): from 17 s (7×7×7 k-mesh) to 32 s (7×7×7 k-mesh, spin-polarised) on 16 vCPUs (AMD EPYC), summing to 71 s.", "The learned potential PET-OMat, finite-difference Hessian to precondition DFT's relaxation, 2 runs (3 atoms): 7 to 8 s each on 4 vCPUs (Intel Xeon).", "VASP, vdW-DF-cx relaxation, 2 runs (3 atoms): 33 s (7×7×7 k-mesh, 2 steps) and 2.2 min (12×12×12 k-mesh, 3 steps) on 16 vCPUs.", "VASP, vdW-DF-cx single point with band energies (3 atoms, 9×9×9 k-mesh, bands at 72 k-points): 44 s on 16 vCPUs (Intel Xeon).", "Together these used 75 vCPU-minutes."]}}